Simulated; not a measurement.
{"formula": "ScAlF6", "space_group": "R-3", "property": "relaxed structure and formation energy", "method": {"name": "r²SCAN", "program": "dft", "known_error": "On oxides and halides in our tests, it missed measured formation enthalpies by 0.07 eV per atom and volumes by 1% on average. Its competing phases and elements may have used any of our builds. Put on one zero, their energies agreed within 0.13 meV per atom in nine of ten, but about one magnetic run in fifty ended in another state."}, "notes": ["A learned potential took the relaxation's first steps, and DFT finished it. No distortion of lower symmetry was looked for, except any that an order of spins or orbitals brings, so the crystal may be unstable against one.", "The hull is built from a list of measured and predicted phases of these elements, in the same method. Most of those were relaxed by a learned potential and then loosely by DFT, which in a few left the potential's cell as it was.", "In our tests the cohesive energies of 22 transition metals missed by 0.4 eV per atom on average, and a compound carries its elements' errors in proportion.", "The formation energy is relative to hcp Sc (ferromagnetic in r²SCAN, unlike the real metal; the moments lower that metal by about 40 meV per Sc atom), fcc Al and F₂ molecules.", "The gap of a halide in r²SCAN is typically 25 to 35% too narrow, by our tests."], "structure": {"cell": {"a": 5.223, "c": 13.234}, "sites": [["Sc", "3a", 0, 0, 0], ["Al", "3b", 0, 0, 0.5], ["F", "18f", 0.0195, 0.4344, 0.2454]], "relaxed_in": "r²SCAN", "before_relaxation": {"source": "a calculated one from the Alexandria database", "space_group": "R-3", "cell": {"a": 5.359, "c": 13.378}, "sites": [["Sc", "3a", 0, 0, 0], ["Al", "3b", 0, 0, 0.5], ["F", "18f", 0.0182, 0.4589, 0.2455]]}}, "values": {"formation_energy_eV_per_atom": -4.068, "energy_above_hull_meV_per_atom": 0, "cohesive_energy_eV_per_atom": 5.68, "band_gap_eV": 7.52, "gap_is_direct": true, "least_direct_gap_eV": 7.52, "density_g_per_cm3": 2.96, "volume_Å3_per_atom": 13.03, "magnetic_order": "none", "dimensions_of_bonding": 3, "is_polar": false, "nearest_neighbours_Å": {"Al–F": 1.8, "Sc–F": 2.01}, "neighbours": {"Sc": "6 F at 2.01 Å [ScF₆ octahedron]", "Al": "6 F at 1.80 Å [AlF₆ octahedron]", "F": "1 Al at 1.80 Å and 1 Sc at 2.01 Å (Al–F–Sc 156°)"}, "shortest_distances_of_other_pairs_Å": {"Sc–Al": 3.74}, "lowest_mixture_of_other_formulas": [{"formula": "AlF3", "space_group": "R-3c", "share_of_atoms": 0.5, "formation_energy_eV_per_atom": -3.87, "structure_is_from": "the Materials Project"}, {"formula": "ScF3", "space_group": "Pm-3m", "share_of_atoms": 0.5, "formation_energy_eV_per_atom": -4.256, "structure_is_from": "the Materials Project"}], "energy_above_that_mixture_meV_per_atom": -5}, "notes_on_the_results": {"notes": ["Through its 6 F, Sc shares corners with 6 Al. Through its 6 F, Al shares corners with 6 Sc.", "Another structure of this formula, one from our own calculations in space group Fm-3m, lies 3 meV per atom above the crystal, which counts as a tie, and its volume is about 6% larger.", "No moments survive from a start with parallel spins.", "The band gap is direct, at Γ."]}, "run_times": {"relaxation_and_ground_state": ["The learned potential PET-MAD, first guess at the structure, which DFT may not use (8 atoms): 9 s on 4 vCPUs (Intel Xeon).", "r²SCAN single point, 2 runs (8 atoms): 7 s (98 k-points, spin-polarised) and 7 s (7×7×7 k-mesh) on 4 vCPUs (AMD EPYC).", "r²SCAN relaxation (8 atoms, 98 k-points, 6 steps): 10 s on 4 vCPUs (AMD EPYC).", "r²SCAN single point with band energies, 2 runs (8 atoms, 98 k-points): 8 s (bands at 3 k-points) and 10 s (bands at 90 k-points) on 4 vCPUs (AMD EPYC).", "Together these used 3.4 vCPU-minutes."]}}